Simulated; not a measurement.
{"step": "TaBr5* + H* → TaBr4* + HBr*", "face": "ε-TaN(10-11)", "about": "Part of a network of reactions for the thermal atomic layer deposition of TaN on itself. The slab was cut from the crystal at rev-vdW-DF2's lattice (a = 5.210, c = 2.913 Å), and is 9.2 Å thick, with its lowest 58% of atoms held and N outermost. In rev-vdW-DF2 it had the lowest surface energy of 12 endings with the film's own formula, of 4 low-index faces that aren't polar, each in its smallest cell. In rev-vdW-DF2's tests of this slab with Cl, CO and an adatom, a finer k-mesh than the energies' moved an energy of adsorption by up to 0.02 eV (0.7%), a wider cell (where the site was the same) by 0.006 eV (0.3%), and more held layers by 0.03 eV (1.1%), where the percentages are of those energies' mean size. Vibrations are taken on a rigid slab, so by the reduced mass the stretch of a bond to one of its N, other than H's, can be a quarter or more too low. The film is taken to be this form of the crystal, though it may grow in another, or be amorphous.", "method": "Plane-wave PAW DFT in our DFT code. rev-vdW-DF2 made the structures and vibrations, from starts that learned potentials proposed, and r²SCAN+rVV10, optB88-vdW and RPBE are single points on those structures. optB88-vdW is close kin to rev-vdW-DF2, so their agreement shows little, and RPBE has no dispersion, so it binds large fragments too weakly. A star marks what is adsorbed. Each fragment is alone in its cell on a clean face, where a film that grows is crowded and rough. Energies are electronic, with no zero-point energy unless they say so. The slab is Ta48N48, with its lowest 56 atoms held, in a cell of 1.12 nm² by 27.5 Å, with a dipole correction. Its k-mesh is 2×2 shifted for structures and 3×3 shifted for energies, which are extrapolated from a Gaussian smearing of 0.2 eV. Each energy had a search for lower electronic states. rev-vdW-DF2's also tested for a magnet, and the other methods have spin only where it found one. Wavenumbers are with the slab held still, so by the reduced mass the stretch of a bond to one of its atoms is too low, by up to about half where that atom is much the lighter. Reactants and products are each at their lowest found, and apart, from runs that aren't among those timed here. For a metal complex that any cycle doses, a whole silane, H2, O2, O3 and N2O, that is only among the forms in which it lands from the gas. Atoms count as bonded within 1.22 times the sum of their covalent radii plus 0.1 Å, and hollows of different stacking aren't told apart.", "search": "The learned potential PET-MAD began 36 scans and 80 guesses with the bonds half made, and refined the lowest. DFT tried 1 of the lowest paths, and a lower one may exist. Moves between sites and conformers are taken to be faster than the step. One calculator jumped between all these structures, which is the likely cause of any warning on its trajectory's energy.", "known_errors": ["Against 15 barriers of small molecules on Ru, Rh, Ir and NiAl, derived from measurements (three are those of functionals that match molecular beams, one of them RPBE), the mean absolute error was 0.41 eV (46% of the mean size) in rev-vdW-DF2, 0.50 (55%) in r²SCAN+rVV10, 0.35 (39%) in optB88-vdW and 0.16 (18%) in RPBE. On average rev-vdW-DF2 put the 7 from the gas 0.56 eV (77%) too low, the 5 splittings on the surface 0.29 eV (31%) too low and the 3 recombinations 0.28 eV (22%) too high. In rev-vdW-DF2, 29 differences between them of over 0.2 eV (0.87 on average) were 58% off, and 86% had the right sign. So rev-vdW-DF2 missed our pass mark (0.2 eV and 25%, with differences under 50% off and 85% right in sign). RPBE met it. Trends between faces are barely tested. No measured case had a halogen, a precursor or a large ligand, or was on Mo or a silicide.", "In all 26 whole reactions that were checked against tabulated enthalpies (of metal halides, carbonyls and RuO₄), all four methods put the way from the gaseous precursor to the film too far uphill, by a mean 1.6 to 1.9 eV a molecule (47% to 57% of the mean size). Their spread doesn't show this error, and how it's shared among the steps is unknown.", "A random 162 steps were searched again on PET-MAD alone, about three times as hard and from another seed. In rev-vdW-DF2 its top was over 0.1 eV lower (about 14% of a typical barrier) in 24, and that much higher in 11. Only 10 of the lower ones were converged saddles that lead to the products, and those were at most 0.5 eV lower.", "As a test of the program alone, VASP made r²SCAN+rVV10 single points on the same structures for 1099 steps of smaller fragments without spin. Its barriers differed from our DFT code's by a mean 0.004 eV (0.6% of their mean size), and by at most 0.03."], "outcome": "On the lowest proposed path DFT couldn't converge this step's saddle, so the barrier is only an estimate, which may be too high or too low. The top is no stationary point: DFT relaxed it with its reacting coordinates held where PET-MAD's path was highest, and with springs on any other bond within the adsorbate that was about to part. Its distances from the slab were held too, as a first relaxation slid away from that point or was otherwise unsound. ", "in_rev-vdW-DF2": {"apart": {"H*": "H to 2 Ta", "TaBr4*": "Ta to 2 N and 4 Ta; Br to 2 Ta; Br to 1 Ta (×2)", "HBr*": "Br to 1 Ta"}, "at_the_top": {"bonds_to_the_slab_Å": {"Ta1–N(s)": [2.04], "Ta1–Ta(s)": [2.78, 2.9, 3.49], "Br3–Ta(s)": [2.7], "Br4–Ta(s)": [3.26], "Br5–Ta(s)": [2.62], "Br6–Ta(s)": [2.74], "H7–Ta(s)": [2.09]}, "own_bonds_Å": {"Ta1–Br2": 2.48, "Ta1–Br3": 2.84, "Ta1–Br4": 2.62, "Ta1–Br5": 2.72, "Br6–H7": 1.5}, "bader_charge_e": -0.85, "bader_charges_e": {"Ta1": 1.55, "Br2": -0.49, "Br3": -0.54, "Br4": -0.55, "Br5": -0.51, "Br6": -0.25, "H7": -0.05}, "work_function_eV": {"clean": 4.28, "with_it": 5.0}, "d_band_centre_of_the_bonded_atoms_when_clean_eV": 0.88, "largest_move_of_a_slab_atom_Å": 0.17, "wavenumbers_cm-1": "322i 69i 40i 32 40 46 61 72 77 89 102 110 116 126 142 152 170 177 236 578 1662", "structure_Å": "Ta1 0.00 0.00 1.54; Br2 0.77 1.20 3.57; Br3 2.37 -1.53 1.87; Br4 -1.60 -2.06 1.80; Br5 -2.41 1.17 1.97; Br6 3.89 2.40 2.14; H7 4.42 1.71 0.92; Ta(s) -0.38 -2.10 -1.22; Ta(s) 1.43 0.47 -0.93; Ta(s) -1.80 0.57 -0.51; N(s) -0.01 1.47 0.12; Ta(s) 3.62 -2.06 -0.46; Ta(s) 3.74 3.09 -0.50"}}, "notes": ["TaBr5* has no energy, as it relaxed to TaBr3* + 2 Br*."], "run_times": ["a search for a fragment's poses with the learned potential PET-MAD (102 atoms): 1,185 s on 16 vCPUs (AMD EPYC).", "a search for a step's saddles with the learned potential PET-MAD (103 atoms): 2,487 s on 16 vCPUs (AMD EPYC).", "rev-vdW-DF2 search for a saddle and its ends in our DFT code, with the learned potential PET-MAD choosing the steps (103 atoms): 837 s on 16 vCPUs (AMD EPYC).", "rev-vdW-DF2 relaxation of a slab in our DFT code (96 atoms): 72 s on 16 vCPUs (AMD EPYC).", "rev-vdW-DF2 single point on a slab in our DFT code, with a search for lower electronic states, 3 runs (96 to 103 atoms): 88 to 841 s each on 16 vCPUs (AMD EPYC, Intel Xeon).", "r²SCAN+rVV10 single point on a slab in our DFT code, with a search for lower electronic states, 2 runs (96 to 103 atoms): 280 to 294 s each on 16 vCPUs (AMD EPYC).", "optB88-vdW single point on a slab in our DFT code, with a search for lower electronic states, 2 runs (96 to 103 atoms): 121 to 127 s each on 16 vCPUs (Intel Xeon).", "RPBE single point on a slab in our DFT code, with a search for lower electronic states, 2 runs (96 to 103 atoms): 72 to 103 s each on 16 vCPUs (AMD EPYC, Intel Xeon).", "rev-vdW-DF2 relaxation of a held top in our DFT code, with the learned potential PET-MAD choosing the steps (103 atoms): 97 s on 16 vCPUs (AMD EPYC).", "rev-vdW-DF2 force constants of an adsorbate by finite differences in our DFT code, 2 runs (103 atoms): 499 to 1,168 s each on 16 vCPUs (AMD EPYC, Intel Xeon)."]}